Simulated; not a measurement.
{"formula": "Ca3RhZn2", "space_group": "Pnma", "property": "relaxed structure and formation energy", "method": {"name": "r²SCAN", "program": "dft", "known_error": "On alloys and other crystals with few anions or none in our tests, it missed measured formation enthalpies by 0.05 eV per atom and volumes by 1.5% on average. Its competing phases and elements may have used any of our builds. Put on one zero, their energies agreed within 0.13 meV per atom in nine of ten, but about one magnetic run in fifty ended in another state."}, "notes": ["A learned potential took the relaxation's first steps, and DFT finished it. No distortion of lower symmetry was looked for, except any that an order of spins or orbitals brings, so the crystal may be unstable against one.", "The hull is built from a list of measured and predicted phases of these elements, in the same method. Most of those were relaxed by a learned potential and then loosely by DFT, which in a few left the potential's cell as it was.", "In our tests the cohesive energies of 22 transition metals missed by 0.4 eV per atom on average, and a compound carries its elements' errors in proportion.", "The states at the Fermi level are averaged over about 0.1 eV.", "A label such as Ca1 counts that element's sites, in the structure's order.", "The formation energy is relative to fcc Ca, fcc Rh and hcp Zn.", "Our list of phases has no other structure of this formula, so none was compared."], "structure": {"cell": {"a": 11.981, "b": 4.216, "c": 12.103}, "sites": [["Ca", "4c", 0.0538, 0.25, 0.126], ["Ca", "4c", 0.2223, 0.25, 0.7913], ["Ca", "4c", 0.3858, 0.25, 0.0489], ["Rh", "4c", 0.1242, 0.25, 0.3683], ["Zn", "4c", 0.2983, 0.25, 0.4852], ["Zn", "4c", 0.4761, 0.25, 0.8135]], "relaxed_in": "r²SCAN", "before_relaxation": {"source": "a calculated one from the Alexandria database", "space_group": "Pnma", "cell": {"a": 12.031, "b": 4.256, "c": 12.107}, "sites": [["Ca", "4c", 0.0533, 0.25, 0.1259], ["Ca", "4c", 0.2242, 0.25, 0.7917], ["Ca", "4c", 0.3856, 0.25, 0.0497], ["Rh", "4c", 0.124, 0.25, 0.3689], ["Zn", "4c", 0.3006, 0.25, 0.4878], ["Zn", "4c", 0.4792, 0.25, 0.8123]]}}, "values": {"formation_energy_eV_per_atom": -0.379, "energy_above_hull_meV_per_atom": 0, "cohesive_energy_eV_per_atom": 2.82, "band_gap_eV": 0.0, "states_at_fermi_level_per_eV_per_atom": 0.52, "unenhanced_sommerfeld_coefficient_mJ_per_K2_per_mol_of_atoms": 1.21, "density_g_per_cm3": 3.85, "volume_Å3_per_atom": 25.47, "magnetic_order": "none", "dimensions_of_bonding": 3, "is_polar": false, "nearest_neighbours_Å": {"Rh–Zn": 2.52, "Ca–Rh": 2.95}, "neighbours": {"Ca1": "1 Rh at 3.05 Å, 5 Zn (2 at 3.12, 2 at 3.24 and 1 at 3.34 Å) and 7 Ca at 3.93 to 4.08 Å", "Ca2": "2 Rh at 2.95 Å, 5 Zn (4 at 3.05 to 3.21 and 1 at 3.82 Å) and 3 Ca (1 at 3.68 and 2 at 3.84 Å)", "Ca3": "3 Rh (1 at 3.03 and 2 at 3.04 Å), 5 Zn (1 at 3.05 and 4 at 3.15 Å) and 5 Ca (2 at 3.65, 1 at 3.68 and 2 at 3.84 Å)", "Rh": "3 Zn at 2.52 Å and 6 Ca at 2.95 to 3.05 Å", "Zn1": "1 Rh at 2.52 Å and 8 Ca (7 at 3.15 to 3.34 and 1 at 3.82 Å)", "Zn2": "2 Rh at 2.52 Å (114° apart) and 7 Ca at 3.05 to 3.21 Å"}, "lowest_mixture_of_other_formulas": [{"formula": "Ca2RhZn3", "space_group": "P6_3/mmc", "share_of_atoms": 0.667, "formation_energy_eV_per_atom": -0.438, "structure_is_by_analogy": true}, {"formula": "Ca5Rh", "space_group": "Pnma", "share_of_atoms": 0.333, "formation_energy_eV_per_atom": -0.215, "structure_is_from": "the Materials Project"}], "energy_above_that_mixture_meV_per_atom": -15}, "notes_on_the_results": {"notes": ["The relaxed crystal is itself among the listed phases, one from Alexandria.", "No lower state came from starting with parallel spins."]}, "run_times": {"relaxation_and_ground_state": ["The learned potential PET-MAD, first guess at the structure, which DFT may not use (24 atoms): 10 s on 4 vCPUs (AMD EPYC).", "r²SCAN single point, 2 runs (24 atoms): 32 s (48 k-points, light settings) and 80 s (20 k-points, spin-polarised) on 4 vCPUs.", "r²SCAN single point, 3 runs (24 atoms): from 12 s (144 k-points) to 29 s (48 k-points, spin-polarised, light settings) on 16 vCPUs (AMD EPYC), summing to 62 s.", "r²SCAN relaxation (24 atoms, 84 k-points, 4 steps): 27 s on 16 vCPUs (AMD EPYC).", "r²SCAN single point with band energies (24 atoms, 84 k-points, bands at 94 k-points): 46 s on 16 vCPUs (AMD EPYC).", "Together these used 44 vCPU-minutes."]}}